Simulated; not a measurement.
{"formula": "CuCdZnF6", "space_group": "C2/c", "property": "Bader charges", "method": {"name": "r²SCAN+U (U = 3 eV on Cu), with Bader's analysis of the density", "program": "our DFT code", "known_error": "In our tests on over 100 crystals, our DFT code's and VASP's mean charges of an element differed by 0.01 e in the median, and by about 0.3 e at most, in perchlorates, where our DFT code's match a calculation with all the electrons."}, "notes": ["A Bader charge is not an oxidation state: in a salt it's usually smaller, and in an alloy it also counts how the atoms share the space.", "Our own script averages the atoms' charges, and gives any maximum of the density on a bond between two like atoms of a non-metal or metalloid to those atoms.", "The remaining notes are on the crystal's structure and ground state.", "In our tests on five chlorides and bromides, the gap in r²SCAN with a U was up to 1.5 eV too narrow. We have tested no fluoride, whose gap may be several eV too narrow.", "r²SCAN+U can choose the wrong magnetic order, or give one to a crystal that really has none.", "With a U, an order of the d orbitals can distort a crystal far more than it really does."], "caution": "The crystal's structure or ground state is in some doubt; see the notes after the results.", "structure": {"cell": {"a": 5.143, "b": 9.289, "c": 9.514, "beta": 91.28}, "sites": [["Cu", "4e", 0, 0.3336, 0.25], ["Cd", "4a", 0, 0, 0], ["Zn", "4e", 0, 0.6628, 0.25], ["F", "8f", 0.1525, 0.4967, 0.6347], ["F", "8f", 0.176, 0.1744, 0.1313], ["F", "8f", 0.1861, 0.1745, 0.6411]], "relaxed_in": "r²SCAN+U (U = 3 eV on Cu)", "starting_structure": "a calculated one from the Alexandria database"}, "values": {"mean_charges_e": {"Cu": 1.46, "Cd": 1.55, "Zn": 1.52, "F": -0.75}, "mean_basin_volumes_Å3": {"Cu": 8.7, "Cd": 14.5, "Zn": 8.5, "F": 13.6}}, "ground_state": {"method": "r²SCAN+U", "program": "our DFT code", "energy_above_hull_meV_per_atom": 34, "magnetic_order": "antiferromagnetic", "kind_of_order_is_decided_in_this_method": false}, "notes_on_the_results": {"notes": ["The remaining notes are on the crystal's structure and ground state.", "The crystal's relaxation began in space group P-31c with 18 atoms in the primitive cell, and didn't keep that symmetry.", "The magnetic order is undecided, since the lowest states are too close to rank with confidence.", "The gap depends on the order: in r²SCAN+U and on the same k-points, another state, with a net moment of 1.0 μB per formula unit, has a gap that is 0.15 eV narrower."]}, "run_times": {"this_property": ["Our DFT code, r²SCAN+U single point with Bader charges (18 atoms, 160 k-points, spin-polarised): 37 s on 16 vCPUs (AMD EPYC)."]}}